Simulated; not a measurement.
{"material": "Si₀.₉₀₆₂₅Ge₀.₀₉₃₇₅/Si₀.₇₅Ge₀.₂₅ on Si₀.₂₅Ge₀.₇₅(001)", "family": "junctions of silicon, germanium and tin", "design": {"substrate": "Si0.25Ge0.75", "face": "001", "first": "Si0.90625Ge0.09375", "second": "Si0.75Ge0.25"}, "junction": "Si₀.₉₀₆₂₅Ge₀.₀₉₃₇₅/Si₀.₇₅Ge₀.₂₅ on Si₀.₂₅Ge₀.₇₅(001)", "substrate": "Si0.25Ge0.75", "face": "001", "method": "VASP. Each layer is strained to the substrate's lattice and relaxed in r²SCAN+rVV10. Its band edges are HSE06's, plus the shift that spin–orbit coupling gives the valence edge in r²SCAN. A superlattice of the two, relaxed in r²SCAN, lines them up. An alloy's conduction edge is the centre of its lowest unfolded valley. Its valence edge comes from the centre of its cell's three top levels, split again by the standard three-band formula, with its parents' calculated splitting under this strain and the cell's own strength of spin–orbit coupling.", "check_against_measurements": {"summary": "Against 19 measured junctions on (001), the barrier for holes missed by 0.10 eV on average, which passed narrowly. Most were measured by only one laboratory each, 17 have pure silicon as one side, and only three differ in tin, by up to 10%. The four barriers for electrons all join silicon to alloys with at most 35% germanium, so those in germanium-rich or tin alloys are unchecked, as are junctions of germanium with its tin alloys, the (110) face and the gaps.", "properties": {"barrier for holes": {"bar": "met", "least_change_taken_as_resolved": "0.2 eV"}, "barrier for electrons": {"bar": "missed, with only four measured junctions against the six needed, though those were 0.05 eV off on average", "least_change_taken_as_resolved": "0.2 eV"}}}, "limits": "The atoms are at rest and the interfaces abrupt. Each layer is taken as coherent and uniform, whether or not it could be grown so. This method's gaps are mostly too small, by up to about 0.3 eV in cubic III–V compounds, 0.5 in cubic II–VI ones and 0.9 in ZnO, so it can close a narrow gap that is really open. Against the centre of the top levels in cells of 256 atoms, in r²SCAN without spin–orbit coupling, an alloy's valence edge was mostly within 0.04 eV, but up to 0.12 too low in alloys of very unlike anions, whose highest, partly localised level lay up to 0.18 above it. The small cell also mixes the valleys, so the conduction edge can lie 0.3 eV above the cell's lowest level, and is then uncertain by about 0.1.", "definition": "A barrier is the step in energy that a carrier meets in passing from the first layer into the second, as the mean of the superlattice's two interfaces. For electrons it is the second layer's conduction edge less the first's, and for holes the first layer's valence edge less the second's.", "barriers_eV": {"HSE06": {"electrons": 0.127, "holes": -0.065}, "HSE06 with spin–orbit coupling": {"electrons": 0.127, "holes": -0.071}}, "alignment_as_calculated": "of type II, with electrons in the first layer and holes in the second, whose edges lie 0.58 eV apart, though its smaller barrier is near enough to zero for the method's error to change the type", "first_layer": {"material": "Si0.90625Ge0.09375", "cell": "one special quasirandom structure of 32 atoms", "unstrained_a_by_Vegards_law_A": 5.452, "mean_strain_in_plane_percent": 2.64, "strain_along_growth_axis_percent": -2.11, "mean_tensile_stress_in_plane_GPa": 4.5, "mean_bond_lengths_A": {"Ge–Ge": 2.455, "Si–Ge": 2.412, "Si–Si": 2.38}, "band_gap_eV": {"HSE06": 0.651, "HSE06 with spin–orbit coupling": 0.648}, "HSE06_valleys_above_conduction_edge_eV": {"Δ": [0.43, 0.44, 0.0], "X": [0.52, 0.54, 0.18], "L": [1.01, 1.01, 1.02, 1.01], "Γ": [2.27]}, "splitting_of_top_two_valence_bands_from_its_parents_under_this_strain_eV": 0.313, "small_cells_own_highest_level_above_the_valence_edge_eV": -0.003, "structure_before_relaxing": {"cell_A": [[7.914, 0.0, 0.0], [0.0, 7.914, 0.0], [0.0, 0.0, 10.64]], "symbols": ["Si", "Si", "Si", "Si", "Si", "Si", "Si", "Si", "Si", "Si", "Si", "Si", "Si", "Si", "Si", "Si", "Si", "Si", "Si", "Si", "Si", "Si", "Ge", "Si", "Si", "Si", "Si", "Si", "Si", "Ge", "Si", "Ge"], "positions_A": [[0.0, 0.0, 0.665], [1.978, 0.0, 1.995], [1.978, 1.978, 3.325], [0.0, 1.978, 4.655], [0.0, 0.0, 5.985], [1.978, 0.0, 7.315], [1.978, 1.978, 8.645], [0.0, 1.978, 9.975], [0.0, 3.957, 0.665], [1.978, 3.957, 1.995], [1.978, 5.935, 3.325], [0.0, 5.935, 4.655], [0.0, 3.957, 5.985], [1.978, 3.957, 7.315], [1.978, 5.935, 8.645], [0.0, 5.935, 9.975], [3.957, 0.0, 0.665], [5.935, 0.0, 1.995], [5.935, 1.978, 3.325], [3.957, 1.978, 4.655], [3.957, 0.0, 5.985], [5.935, 0.0, 7.315], [5.935, 1.978, 8.645], [3.957, 1.978, 9.975], [3.957, 3.957, 0.665], [5.935, 3.957, 1.995], [5.935, 5.935, 3.325], [3.957, 5.935, 4.655], [3.957, 3.957, 5.985], [5.935, 3.957, 7.315], [5.935, 5.935, 8.645], [3.957, 5.935, 9.975]]}, "structure_after_relaxing": {"cell_A": [[7.914, 0.0, 0.0], [0.0, 7.914, 0.0], [0.0, 0.0, 10.674]], "symbols": ["Si", "Si", "Si", "Si", "Si", "Si", "Si", "Si", "Si", "Si", "Si", "Si", "Si", "Si", "Si", "Si", "Si", "Si", "Si", "Si", "Si", "Si", "Ge", "Si", "Si", "Si", "Si", "Si", "Si", "Ge", "Si", "Ge"], "positions_A": [[0.008, -0.002, 0.677], [1.975, 0.001, 2.012], [1.975, 1.975, 3.337], [0.004, 1.975, 4.665], [0.004, -0.001, 5.994], [1.974, 0.002, 7.334], [1.978, 1.978, 8.674], [0.029, 1.975, 10.033], [0.004, 3.96, 0.671], [1.975, 3.956, 2.011], [1.979, 5.939, 3.33], [0.008, 5.938, 4.659], [0.029, 3.957, 5.973], [1.974, 3.954, 7.333], [1.953, 5.936, 8.652], [0.004, 5.94, 10.011], [3.949, 0.022, 0.698], [5.939, 0.004, 2.007], [5.939, 1.979, 3.342], [3.953, 1.975, 4.667], [3.953, -0.005, 6.0], [5.94, -0.022, 7.314], [5.936, 1.952, 8.695], [3.928, 1.975, 10.034], [3.953, 3.936, 0.692], [5.939, 3.953, 2.006], [5.935, 5.935, 3.335], [3.95, 5.938, 4.66], [3.928, 3.961, 5.98], [5.94, 3.98, 7.311], [5.96, 5.961, 8.672], [3.953, 5.94, 10.011]]}}, "second_layer": {"material": "Si0.75Ge0.25", "cell": "one special quasirandom structure of 32 atoms", "unstrained_a_by_Vegards_law_A": 5.486, "mean_strain_in_plane_percent": 2.01, "strain_along_growth_axis_percent": -1.72, "mean_tensile_stress_in_plane_GPa": 3.5, "mean_bond_lengths_A": {"Ge–Ge": 2.45, "Si–Ge": 2.41, "Si–Si": 2.377}, "band_gap_eV": {"HSE06": 0.713, "HSE06 with spin–orbit coupling": 0.704}, "HSE06_valleys_above_conduction_edge_eV": {"Δ": [0.35, 0.36, 0.0], "X": [0.43, 0.46, 0.16], "L": [0.82, 0.83, 0.82, 0.83], "Γ": [2.16]}, "splitting_of_top_two_valence_bands_from_its_parents_under_this_strain_eV": 0.227, "small_cells_own_highest_level_above_the_valence_edge_eV": 0.003, "structure_before_relaxing": {"cell_A": [[7.914, 0.0, 0.0], [0.0, 7.914, 0.0], [0.0, 0.0, 10.769]], "symbols": ["Si", "Si", "Si", "Ge", "Ge", "Si", "Si", "Si", "Si", "Si", "Si", "Si", "Ge", "Si", "Ge", "Si", "Si", "Si", "Si", "Si", "Ge", "Si", "Si", "Si", "Si", "Ge", "Ge", "Si", "Si", "Ge", "Si", "Si"], "positions_A": [[0.0, 0.0, 0.673], [1.978, 0.0, 2.019], [1.978, 1.978, 3.365], [0.0, 1.978, 4.712], [0.0, 0.0, 6.058], [1.978, 0.0, 7.404], [1.978, 1.978, 8.75], [0.0, 1.978, 10.096], [0.0, 3.957, 0.673], [1.978, 3.957, 2.019], [1.978, 5.935, 3.365], [0.0, 5.935, 4.712], [0.0, 3.957, 6.058], [1.978, 3.957, 7.404], [1.978, 5.935, 8.75], [0.0, 5.935, 10.096], [3.957, 0.0, 0.673], [5.935, 0.0, 2.019], [5.935, 1.978, 3.365], [3.957, 1.978, 4.712], [3.957, 0.0, 6.058], [5.935, 0.0, 7.404], [5.935, 1.978, 8.75], [3.957, 1.978, 10.096], [3.957, 3.957, 0.673], [5.935, 3.957, 2.019], [5.935, 5.935, 3.365], [3.957, 5.935, 4.712], [3.957, 3.957, 6.058], [5.935, 3.957, 7.404], [5.935, 5.935, 8.75], [3.957, 5.935, 10.096]]}, "structure_after_relaxing": {"cell_A": [[7.914, 0.0, 0.0], [0.0, 7.914, 0.0], [0.0, 0.0, 10.783]], "symbols": ["Si", "Si", "Si", "Ge", "Ge", "Si", "Si", "Si", "Si", "Si", "Si", "Si", "Ge", "Si", "Ge", "Si", "Si", "Si", "Si", "Si", "Ge", "Si", "Si", "Si", "Si", "Ge", "Ge", "Si", "Si", "Ge", "Si", "Si"], "positions_A": [[0.003, 0.008, 0.68], [1.986, -0.003, 2.011], [2.006, 1.978, 3.327], [0.003, 1.969, 4.67], [0.005, -0.021, 6.095], [1.983, 0.024, 7.445], [1.983, 1.977, 8.771], [0.01, 1.976, 10.109], [0.023, 3.951, 0.653], [1.982, 3.96, 2.003], [1.982, 5.936, 3.349], [0.032, 5.942, 4.699], [0.027, 3.975, 6.064], [2.007, 3.932, 7.422], [1.988, 5.936, 8.778], [-0.017, 5.939, 10.136], [3.953, 0.004, 0.675], [5.927, 0.025, 1.999], [5.906, 1.957, 3.354], [3.952, 1.996, 4.691], [3.952, 0.007, 6.072], [5.931, -0.003, 7.46], [5.932, 1.958, 8.796], [3.948, 1.972, 10.114], [3.933, 3.954, 0.648], [5.932, 3.931, 1.99], [5.931, 5.957, 3.377], [3.924, 5.918, 4.719], [3.932, 3.951, 6.044], [5.906, 3.961, 7.439], [5.929, 5.957, 8.804], [3.976, 5.943, 10.141]]}}, "superlattice_before_relaxing": {"cell_A": [[7.914, 0.0, 0.0], [0.0, 7.914, 0.0], [0.0, 0.0, 32.187]], "symbols": ["Si", "Si", "Si", "Si", "Si", "Si", "Si", "Si", "Si", "Si", "Si", "Si", "Si", "Si", "Si", "Si", "Si", "Si", "Si", "Si", "Si", "Si", "Ge", "Si", "Si", "Si", "Si", "Si", "Si", "Ge", "Si", "Ge", "Si", "Si", "Si", "Si", "Si", "Si", "Si", "Si", "Si", "Si", "Si", "Si", "Si", "Si", "Si", "Si", "Si", "Si", "Si", "Ge", "Ge", "Si", "Si", "Si", "Si", "Si", "Si", "Si", "Ge", "Si", "Ge", "Si", "Si", "Si", "Si", "Si", "Ge", "Si", "Si", "Si", "Si", "Ge", "Ge", "Si", "Si", "Ge", "Si", "Si", "Si", "Si", "Si", "Ge", "Si", "Si", "Si", "Si", "Si", "Si", "Si", "Si", "Si", "Ge", "Ge", "Si"], "positions_A": [[0.008, 7.912, 0.677], [1.975, 0.001, 2.012], [1.975, 1.975, 3.337], [0.004, 1.975, 4.665], [0.004, 7.913, 5.994], [1.974, 0.002, 7.334], [1.978, 1.978, 8.674], [0.029, 1.975, 10.033], [0.004, 3.96, 0.671], [1.975, 3.956, 2.011], [1.979, 5.939, 3.33], [0.008, 5.938, 4.659], [0.029, 3.957, 5.973], [1.974, 3.954, 7.333], [1.953, 5.936, 8.652], [0.004, 5.94, 10.011], [3.949, 0.022, 0.698], [5.939, 0.004, 2.007], [5.939, 1.979, 3.342], [3.953, 1.975, 4.667], [3.953, 7.909, 6.0], [5.94, 7.892, 7.314], [5.936, 1.952, 8.695], [3.928, 1.975, 10.034], [3.953, 3.936, 0.692], [5.939, 3.953, 2.006], [5.935, 5.935, 3.335], [3.95, 5.938, 4.66], [3.928, 3.961, 5.98], [5.94, 3.98, 7.311], [5.96, 5.961, 8.672], [3.953, 5.94, 10.011], [0.008, 7.912, 11.352], [1.975, 0.001, 12.687], [1.975, 1.975, 14.011], [0.004, 1.975, 15.34], [0.004, 3.96, 11.346], [1.975, 3.956, 12.686], [1.979, 5.939, 14.004], [0.008, 5.938, 15.333], [3.949, 0.022, 11.372], [5.939, 0.004, 12.681], [5.939, 1.979, 14.016], [3.953, 1.975, 15.341], [3.953, 3.936, 11.366], [5.939, 3.953, 12.68], [5.935, 5.935, 14.009], [3.95, 5.938, 15.334], [0.003, 0.008, 16.692], [1.986, 7.911, 18.023], [2.006, 1.978, 19.338], [0.003, 1.969, 20.682], [0.005, 7.893, 22.106], [1.983, 0.024, 23.456], [1.983, 1.977, 24.782], [0.01, 1.976, 26.12], [0.023, 3.951, 16.665], [1.982, 3.96, 18.015], [1.982, 5.936, 19.361], [0.032, 5.942, 20.711], [0.027, 3.975, 22.076], [2.007, 3.932, 23.434], [1.988, 5.936, 24.79], [7.897, 5.939, 26.147], [3.953, 0.004, 16.687], [5.927, 0.025, 18.01], [5.906, 1.957, 19.365], [3.952, 1.996, 20.703], [3.952, 0.007, 22.084], [5.931, 7.911, 23.472], [5.932, 1.958, 24.808], [3.948, 1.972, 26.125], [3.933, 3.954, 16.66], [5.932, 3.931, 18.002], [5.931, 5.957, 19.389], [3.924, 5.918, 20.731], [3.932, 3.951, 22.056], [5.906, 3.961, 23.45], [5.929, 5.957, 24.816], [3.976, 5.943, 26.153], [0.003, 0.008, 27.475], [1.986, 7.911, 28.806], [2.006, 1.978, 30.122], [0.003, 1.969, 31.465], [0.023, 3.951, 27.448], [1.982, 3.96, 28.799], [1.982, 5.936, 30.144], [0.032, 5.942, 31.494], [3.953, 0.004, 27.47], [5.927, 0.025, 28.794], [5.906, 1.957, 30.149], [3.952, 1.996, 31.486], [3.933, 3.954, 27.443], [5.932, 3.931, 28.785], [5.931, 5.957, 30.172], [3.924, 5.918, 31.514]]}, "superlattice_after_relaxing": {"cell_A": [[7.914, 0.0, 0.0], [0.0, 7.914, 0.0], [0.0, 0.0, 32.187]], "symbols": ["Si", "Si", "Si", "Si", "Si", "Si", "Si", "Si", "Si", "Si", "Si", "Si", "Si", "Si", "Si", "Si", "Si", "Si", "Si", "Si", "Si", "Si", "Ge", "Si", "Si", "Si", "Si", "Si", "Si", "Ge", "Si", "Ge", "Si", "Si", "Si", "Si", "Si", "Si", "Si", "Si", "Si", "Si", "Si", "Si", "Si", "Si", "Si", "Si", "Si", "Si", "Si", "Ge", "Ge", "Si", "Si", "Si", "Si", "Si", "Si", "Si", "Ge", "Si", "Ge", "Si", "Si", "Si", "Si", "Si", "Ge", "Si", "Si", "Si", "Si", "Ge", "Ge", "Si", "Si", "Ge", "Si", "Si", "Si", "Si", "Si", "Ge", "Si", "Si", "Si", "Si", "Si", "Si", "Si", "Si", "Si", "Ge", "Ge", "Si"], "positions_A": [[0.009, 7.893, 0.681], [1.985, 0.002, 1.995], [1.979, 1.974, 3.325], [0.002, 1.975, 4.648], [0.004, 7.914, 5.982], [1.974, 0.003, 7.327], [1.977, 1.978, 8.67], [0.029, 1.975, 10.032], [0.005, 3.975, 0.675], [1.983, 3.953, 1.994], [1.983, 5.938, 3.313], [0.009, 5.937, 4.644], [0.028, 3.955, 5.962], [1.974, 3.954, 7.326], [1.953, 5.936, 8.648], [0.004, 5.94, 10.009], [3.949, 0.003, 0.659], [5.93, -0.005, 1.988], [5.935, 1.978, 3.319], [3.955, 1.974, 4.657], [3.953, 7.91, 5.993], [5.94, 7.892, 7.308], [5.936, 1.952, 8.693], [3.927, 1.976, 10.034], [3.953, 3.952, 0.652], [5.931, 3.96, 1.988], [5.931, 5.934, 3.326], [3.948, 5.938, 4.653], [3.929, 3.959, 5.972], [5.94, 3.98, 7.306], [5.96, 5.961, 8.669], [3.953, 5.94, 10.012], [0.008, 7.912, 11.351], [1.973, -0.002, 12.69], [1.971, 1.975, 14.01], [0.008, 1.975, 15.35], [0.003, 3.961, 11.346], [1.973, 3.96, 12.689], [1.975, 5.94, 14.017], [0.001, 5.941, 15.349], [3.949, 0.022, 11.375], [5.94, 0.006, 12.684], [5.942, 1.979, 14.022], [3.948, 1.977, 15.334], [3.953, 3.937, 11.37], [5.941, 3.953, 12.683], [5.938, 5.936, 14.011], [3.955, 5.939, 15.333], [0.002, 0.004, 16.689], [1.99, 7.911, 18.012], [2.009, 1.977, 19.331], [0.003, 1.969, 20.674], [0.004, 7.894, 22.107], [1.983, 0.025, 23.461], [1.983, 1.978, 24.789], [0.011, 1.976, 26.128], [0.028, 3.955, 16.662], [1.984, 3.962, 18.012], [1.984, 5.938, 19.357], [0.033, 5.943, 20.708], [0.027, 3.975, 22.075], [2.008, 3.932, 23.437], [1.988, 5.936, 24.797], [7.898, 5.939, 26.157], [3.954, -0.0, 16.666], [5.923, 0.019, 18.0], [5.904, 1.958, 19.352], [3.953, 1.996, 20.7], [3.953, 0.008, 22.086], [5.931, 7.911, 23.478], [5.932, 1.958, 24.816], [3.947, 1.971, 26.135], [3.928, 3.959, 16.647], [5.929, 3.938, 17.99], [5.929, 5.958, 19.388], [3.923, 5.919, 20.732], [3.932, 3.95, 22.057], [5.906, 3.961, 23.455], [5.929, 5.957, 24.825], [3.976, 5.943, 26.165], [0.005, 0.009, 27.484], [1.983, 7.911, 28.825], [2.003, 1.979, 30.142], [0.006, 1.973, 31.506], [0.024, 3.949, 27.46], [1.982, 3.96, 28.814], [1.978, 5.934, 30.166], [0.029, 5.938, 31.528], [3.952, 0.005, 27.485], [5.931, 0.026, 28.805], [5.911, 1.953, 30.17], [3.951, 1.976, 31.505], [3.933, 3.953, 27.457], [5.933, 3.929, 28.802], [5.935, 5.961, 30.186], [3.928, 5.936, 31.525]]}, "run_times": ["r²SCAN+rVV10 relaxation of a strained layer in VASP, 2 runs (32 atoms): 729 to 1,113 s each on 16 vCPUs (AMD EPYC).", "r²SCAN and HSE06 levels of a strained layer in VASP, 2 runs (32 atoms): 689 to 810 s each on 16 vCPUs (AMD EPYC).", "r²SCAN levels of a strained layer, without and with spin–orbit coupling, in VASP, 2 runs (32 atoms): 295 to 360 s each on 16 vCPUs (AMD EPYC, Intel Xeon).", "r²SCAN relaxation of the superlattice in VASP (96 atoms): 192 s on 60 vCPUs (AMD EPYC)."]}